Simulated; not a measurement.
{"formula": "TlGd(SeO4)2", "space_group": "P-3m1", "property": "orbital make-up of the electronic states", "method": {"name": "r²SCAN, with Löwdin's projections of the states", "program": "our DFT code", "known_error": "In our tests on 61 crystals, our DFT code and VASP agreed within 0.05 eV on a centre and 1 point on a share nine times in ten, but another choice of orbitals often changes a share by 10 to 60% of itself, and typically moves a centre by 0.1 eV, or by 0.3 for an early metal's d and 0.7 for a metal's p."}, "notes": ["Our DFT code projects the states on free atoms' orbitals, made orthogonal by Löwdin's method, and our own script averages over energy, so counts and shares are approximate.", "A shell's centre is the mean energy of the middle 80% of its filled states, over all its element's atoms, and its marks are the means around their 10% and 90% points. Its count includes its share of the bonds, so a formally empty shell has one too.", "What a shell has below the lowest energy that is counted, as in the 2s bands of N, O and F, is left out, so its count can be short.", "r²SCAN puts Gd's filled 4f states about 3 eV too high, and its empty ones too low.", "Energies are from the valence-band top, and states are counted down to −12 eV, or −17 for Tl 6s. A shell may have gaps between its marks, so its centre is a mean and needn't be a level. Weight in a distant band can pull a mark far out, and the centre too.", "The shares of the highest filled and the lowest empty state are means over any states that are degenerate with them. Those within 0.3 eV can differ, since a flatter band nearby can outweigh that state.", "The rest of the states lies in shells that aren't named, such as most elements' outer s, or in no orbital, as between the atoms. At the lowest empty state it is so large that the named shells are a poor description. Most metals' empty p shells aren't projected on, so their neighbours' counts and shares take in part of that weight.", "The d shell of Gd is wide enough to take in part of the neighbours' states, so its weight in the filled states can be too high.", "These states are calculated without spin–orbit coupling, which would split Gd 4f, Se 4p and Tl 6p.", "The remaining notes are on the crystal's structure and ground state.", "The gap in r²SCAN is typically 20 to 30% too narrow, by our tests.", "r²SCAN can choose the wrong magnetic order, or give one to a crystal that really has none."], "caution": "The crystal's structure or ground state is in some doubt; see the notes after the results.", "structure": {"cell": {"a": 5.717, "c": 7.927}, "sites": [["Tl", "1a", 0, 0, 0], ["Gd", "1b", 0, 0, 0.5], ["Se", "2d", "1/3", "2/3", 0.2448], ["O", "2d", "1/3", "2/3", 0.0415], ["O", "6i", 0.178, 0.822, 0.3204]], "relaxed_in": "r²SCAN", "starting_structure": "a calculated one from the Open Quantum Materials Database"}, "values": {"filled_shells": {"Tl 6s": {"electrons_per_atom": 2.0, "centre_eV": -1.61, "lower_mark_eV": -3.3, "upper_mark_eV": -0.1}, "Tl 6p": {"electrons_per_atom": 0.4, "centre_eV": -2.01, "lower_mark_eV": -5.2, "upper_mark_eV": -0.9}, "Gd 5d": {"electrons_per_atom": 1.1, "centre_eV": -3.32, "lower_mark_eV": -7.7, "upper_mark_eV": -0.9}, "Gd 4f": {"electrons_per_atom": 7.1, "centre_eV": -2.18, "lower_mark_eV": -2.4, "upper_mark_eV": -1.5}, "Se 4p": {"electrons_per_atom": 1.4, "centre_eV": -5.14, "lower_mark_eV": -5.8, "upper_mark_eV": -3.3}, "O 2p": {"electrons_per_atom": 4.8, "centre_eV": -1.93, "lower_mark_eV": -5.6, "upper_mark_eV": -0.2}}, "shares_within_0.3_eV_of_the_valence_band_top_percent": {"O 2p": 87, "Tl 6s": 10, "Gd 4f": 1, "the rest": 1}, "shares_within_0.3_eV_of_the_conduction_band_bottom_percent": {"Gd 4f": 90, "O 2p": 3, "Tl 6p": 1, "Gd 5d": 1, "the rest": 5}, "shares_of_the_highest_filled_state_percent": {"Tl 6s": 49, "O 2p": 49, "the rest": 2}, "shares_of_the_lowest_empty_state_percent": {"O 2p": 19, "Tl 6p": 15, "Gd 5d": 15, "Se 4p": 6, "the rest": 45}, "other_spins_edge_below_the_valence_band_top_eV": 0.0, "other_spins_edge_above_the_conduction_band_bottom_eV": 0.14, "top_and_bottom_have_opposite_spins": false}, "ground_state": {"method": "r²SCAN", "program": "our DFT code", "energy_above_hull_meV_per_atom": 3, "magnetic_order": "ferromagnetic", "kind_of_order_is_decided_in_this_method": false}, "notes_on_the_results": {"notes": ["The remaining notes are on the crystal's structure and ground state.", "The magnetic order is undecided, since the lowest states are too close to rank with confidence.", "The gap depends on the order: in r²SCAN and on the same k-points, another state, with opposed spins and no net moment, has a gap that is 0.10 eV wider."]}, "run_times": {"this_property": ["Our DFT code, r²SCAN single point with density of states (12 atoms, 100 k-points, 847-point k-mesh for the density of states, spin-polarised): 37 s on 16 vCPUs (Intel Xeon)."]}}